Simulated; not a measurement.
{"formula": "ZrCoRuIn", "space_group": "F-43m", "property": "magnetic ground state among collinear orders", "method": {"name": "r²SCAN", "program": "dft", "known_error": "On metals of V to Ni other than oxides and halides in our tests, it told rightly whether a magnet has a net moment or is an antiferromagnet in 82 of 96, made strong magnets' net moments 14% too large on average, and gave moments to 13 of 22 that have no magnetic order. Its competing phases and elements may have used any of our builds. Put on one zero, their energies agreed within 0.13 meV per atom in nine of ten, but about one magnetic run in fifty ended in another state."}, "notes": ["The moments are spins alone, and a site's is that within a sphere whose radius is about 0.4 of its atom's shortest bond.", "r²SCAN puts the magnetic metals Cr, Fe and Co too low in energy beside many of their compounds, so one that has been made can seem unstable, most of all where that element is among its competing phases.", "Plain r²SCAN's moments in the antiferromagnetic metals that we tested were about right where the measured ones are large, but 1 to 2 μB too high where those are about 2 μB or less. Plain r²SCAN also gives moments, small or large, to many metals that have no magnetic order."], "caution": "Some of these results are doubtful; see the notes after them.", "values": {"magnetic_order": "antiferromagnetic", "kind_of_order_is_decided_in_this_method": true, "net_moment_μB_per_formula_unit": 0.0, "site_moments_μB": {"Zr": [0.05, -0.05], "Co": [1.15, -1.15]}, "list_of_orders": [{"order": "the ground state's order (spins opposed in half of the Co–Co pairs at 4.49 Å and all at 6.36 Å)", "energy_meV_per_magnetic_atom": -37}, {"order": "spins opposed in 2/3 of the Co–Co pairs at 4.49 Å and 1/3 at 6.36 Å", "energy_meV_per_magnetic_atom": -32}, {"order": "spins opposed in 2/3 of the Co–Co pairs at 4.49 Å and none at 6.36 Å", "energy_meV_per_magnetic_atom": -26}, {"order": "parallel spins on Co (0.6 μB on Co)", "energy_meV_per_magnetic_atom": 0}]}, "structure": {"cell": {"a": 6.375}, "sites": [["Zr", "4a", 0, 0, 0], ["Co", "4c", 0.25, 0.25, 0.25], ["Ru", "4d", 0.75, 0.75, 0.75], ["In", "4b", 0.5, 0.5, 0.5]], "relaxed_in": "r²SCAN", "starting_structure": "a calculated one from the Open Quantum Materials Database"}, "ground_state": {"method": "r²SCAN", "program": "dft", "energy_above_hull_meV_per_atom": 66}, "notes_on_the_results": {"notes": ["By their coarse meshes of k-points, the list's energies can be several meV off.", "Spins are opposed in half of the Co–Co pairs at 4.51 Å and in all at 6.37 Å. The spins form alternating (111) layers, 3.7 Å apart.", "This is the lowest state found from five collinear starts. The list's distances and energies, per Co, are from rougher runs with fewer k-points, on the structure relaxed from parallel spins. With the two compared states relaxed and with the full k-points, this state lies 42 meV per Co below the state whose large Co spins are parallel. The list leaves out the state without moments, which lies at +14.8."]}}